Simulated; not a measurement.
{"material": "amorphous SiO₂/largely crystalline HfO₂ with an oxide layer of 50% Tc and 50% Y, at 3.6×10¹⁴ cations/cm²", "family": "thinner and thicker dipole layers between amorphous silica and largely crystalline hafnia", "design": {"dopant": "Tc", "codopant": "Y", "share": 50, "cations": 4}, "added_cations_1e14_per_cm2": {"Tc": 1.81, "Y": 1.81}, "method": "Learned potentials made this structure. NEP89 quenched the two films, and PET-MAD relaxed them, and then, with every mass set to 25 u, melted the middle of the stack at 5000 K, held it at 3200 K for 4.5 ps, cooled it to 1400 K in 9 ps and then to 100 K, and relaxed it. r²SCAN at 500 eV (PAW, Γ point, dipole correction) then relaxed it for up to 12 steps, towards 0.12 eV/Å. Atoms tagged 0 stayed where the potentials put them, and those tagged 2 moved as one body. The undoped stacks' and crystalline oxides' values were calculated beforehand in the DFT code, with the same PAW files. A threshold shift is the vacuum step of a blank, which is the same stack with a layer of HfO₂, less this stack's. In trials with Tc alone, at eight cations a cell, no chain of bonds joined the silica to the hafnia in 8 of 11 cells. The shift of such a cell is that of two separate faces with the oxide between them, and not of a bonded gate stack. The blank's layer has as many cations as this one. What HSE06 adds to the blank is taken from a blank with eight. No cell was tested for whether bonds still join the silica to the hafnia.", "check_against_measurements": "At this dose the method failed its check. With La, Al and Y, mean shifts from the blank were 0.165 V off, where predicting no shift gives 0.166, though the three came out in the measured order. From the stack with no layer, which wasn't the check's zero, they were 0.05 V off. The measured values were interpolated or scaled from other doses, and the other elements and quantities are unchecked at this one. No measured shift was compared for Tc. Measured with Y alone, in other stacks: −0.14 V for 0.1 nm of its oxide, and −0.22 V for 0.7 nm (Zheng et al., IEEE Transactions on Electron Devices, 2022).", "limits": "There is no silicon channel, gate metal or fixed charge, and the layer was put at the interface by hand. The potentials have no explicit long-range electrostatics. PET-MAD's energies favour large dipoles more than r²SCAN's do, so it probably exaggerates differences between layers. The slab's free faces can set its gap. The melt's height is fixed by an assumed volume for each oxide, which the added thickness mostly repeats.", "note": "This is one small glass. Its step scatters from glass to glass by 0.6 to 1.2 V, depending on the layer, so only the mean of many is a prediction. A state's shares are as the DFT code divides it among the atoms, and another division would give other shares.", "zero_of_the_shifts": "The blank only adds HfO₂ to HfO₂, which should shift nothing, yet its vacuum step lies 0.21 ± 0.05 V from that of the stack with no layer, for an unknown cause. So the zero of these shifts is unsure by about that much, and those from the blank were mostly more negative than the measured ones.", "threshold_shift_of_all_cells_V": {"mean": -0.266, "standard_error": 0.083, "cells": 114, "mean_from_the_stack_with_no_layer": -0.044}, "r2SCAN": {"vacuum_step_hafnia_less_silica_eV": -1.135, "slab_gap_eV": 1.124, "highest_filled_state_shares": {"O": 0.96, "Si": 0.0, "Hf": 0.04, "Y": 0.0, "Tc": 0.0}, "lowest_empty_state_shares": {"O": 0.45, "Si": 0.01, "Hf": 0.02, "Y": 0.0, "Tc": 0.52}, "threshold_shift_V": -0.48, "largest_force_left_eV_per_angstrom": 0.223, "dopants": {"Tc": {"effective_coordination_number": 4.35, "oxygen_bond_angstrom": 1.765, "share_of_its_oxygens_on_Si": 0.4, "share_of_its_oxygens_on_Hf": 0.4}, "Y": {"effective_coordination_number": 4.4, "oxygen_bond_angstrom": 2.224, "share_of_its_oxygens_on_Si": 0.5, "share_of_its_oxygens_on_Hf": 0.8}}, "Si_O_Si_bridges": 41, "oxygens_on_one_Si": 15, "O_O_bonds": 0}, "structure_from_the_learned_potentials": {"cell_angstrom": [10.5, 10.5, 29.0], "elements": "O O Si O O O O Si O O O Si O O O Si O Si Si O O O O O O O Si O Si Si O O O Si O O Si O Si O Si O O O O Si O O Si O Si O O O O Si O O Si O O Si Si O O Si Si O Si Si O O O O Hf O O O O O O O O O Hf Hf O Hf Hf O O Hf O Hf O O O Hf O Hf Hf O O O O O O Hf Hf O O O Hf Hf O O Hf O Hf O O Hf O O O Hf O O O O Hf Hf O Hf O O O Hf O O O O Hf Hf O O O O Y O O Tc Tc O O O O Y", "tags": "10001001100001100100101100100110101011111001100111110011100001001111001122121112221222121112211211212121222122111212121122221221111222112111212111111111111111", "positions_angstrom": [[6.467, 9.273, 9.993], [10.329, 9.98, 5.613], [3.38, 1.358, 6.316], [6.757, 5.049, 8.51], [0.798, 9.512, 10.099], [6.169, 8.656, 5.813], [4.841, 9.188, 7.995], [0.686, 9.941, 11.65], [4.808, 2.611, 15.124], [3.032, 5.545, 5.388], [8.821, 7.913, 5.689], [7.364, 7.682, 6.356], [7.902, 3.769, 6.541], [7.783, 7.065, 10.464], [2.723, 2.47, 10.307], [0.332, 0.782, 6.432], [10.494, 8.426, 7.721], [3.99, 2.128, 9.362], [10.331, 9.633, 8.811], [9.469, 2.91, 8.537], [9.067, 4.818, 10.293], [4.723, 3.605, 9.137], [4.931, 7.301, 12.668], [4.756, 0.76, 9.894], [10.488, 4.592, 6.833], [1.016, 7.548, 5.422], [10.104, 3.75, 9.774], [3.54, 8.05, 6.05], [9.413, 3.357, 6.977], [4.168, 7.224, 11.225], [9.617, 5.762, 15.095], [0.295, 0.471, 8.035], [0.114, 2.715, 10.89], [10.304, 8.426, 6.091], [4.201, 9.488, 15.021], [1.853, 0.997, 5.996], [3.15, 3.107, 18.628], [2.586, 7.305, 14.21], [1.575, 2.297, 11.422], [8.428, 5.538, 12.67], [7.659, 1.276, 16.477], [9.912, 2.078, 6.109], [6.963, 6.157, 6.053], [6.568, 4.697, 11.021], [0.895, 4.62, 9.304], [3.625, 4.202, 6.154], [1.872, 6.428, 7.554], [1.356, 8.841, 12.588], [7.667, 8.348, 9.471], [4.038, 8.693, 10.494], [5.63, 4.857, 9.698], [9.657, 10.286, 12.149], [3.558, 1.579, 7.923], [3.666, 2.724, 5.465], [1.56, 0.765, 11.884], [4.967, 9.657, 9.568], [2.63, 6.76, 11.568], [4.324, 0.111, 5.849], [2.386, 6.914, 6.07], [5.187, 4.408, 6.522], [7.48, 7.823, 7.956], [1.77, 7.312, 12.812], [4.714, 9.126, 6.394], [2.556, 3.998, 7.378], [9.194, 9.913, 14.81], [7.942, 5.579, 11.137], [9.389, 6.506, 13.57], [6.906, 2.635, 17.086], [6.7, 4.818, 6.899], [1.29, 4.928, 7.789], [0.569, 6.266, 13.223], [8.861, 9.448, 9.43], [6.399, 5.78, 23.548], [1.149, 8.534, 21.787], [4.628, 7.647, 14.678], [1.141, 5.806, 21.596], [2.836, 4.521, 19.926], [3.124, 4.254, 14.706], [10.361, 7.182, 19.509], [4.653, 8.536, 21.775], [4.652, 0.561, 21.59], [6.399, 0.53, 23.543], [4.396, 2.378, 12.536], [2.897, 5.781, 23.542], [9.902, 9.654, 22.085], [8.147, 1.817, 23.18], [2.968, 9.765, 19.957], [8.148, 7.066, 23.177], [1.108, 5.502, 19.204], [1.049, 10.065, 17.84], [8.214, 7.649, 17.876], [4.649, 1.819, 23.174], [4.648, 3.284, 21.785], [4.37, 5.971, 19.503], [9.762, 4.7, 19.89], [9.899, 8.219, 23.612], [6.525, 5.192, 15.558], [7.505, 3.335, 18.845], [6.397, 8.221, 23.599], [4.846, 4.428, 16.091], [4.649, 7.071, 23.169], [6.463, 4.696, 19.954], [6.397, 2.971, 23.609], [5.753, 7.182, 18.89], [1.145, 3.282, 21.784], [9.896, 5.777, 23.548], [8.155, 8.531, 21.787], [8.152, 0.357, 19.566], [9.894, 4.401, 22.077], [9.896, 2.969, 23.605], [6.424, 1.742, 19.569], [7.054, 9.612, 13.008], [4.61, 0.658, 15.979], [2.895, 4.402, 22.077], [9.097, 2.058, 19.006], [2.902, 8.22, 23.598], [4.544, 0.652, 19.439], [9.902, 0.528, 23.556], [6.438, 8.721, 17.839], [3.828, 1.86, 17.59], [2.896, 2.97, 23.604], [2.902, 9.653, 22.073], [8.154, 0.555, 21.599], [4.65, 5.806, 21.592], [9.864, 9.787, 19.964], [1.147, 1.817, 23.176], [2.903, 0.529, 23.541], [6.539, 0.643, 15.496], [4.908, 10.063, 17.684], [6.463, 9.668, 19.885], [7.94, 6.404, 16.183], [6.399, 4.402, 22.079], [8.145, 3.278, 21.785], [1.146, 7.068, 23.176], [2.64, 7.047, 19.324], [0.998, 5.952, 17.35], [8.146, 5.805, 21.595], [1.22, 8.88, 19.327], [9.183, 1.67, 16.175], [3.308, 2.117, 19.904], [1.144, 0.559, 21.595], [1.866, 3.159, 12.784], [6.405, 9.654, 22.074], [8.526, 6.314, 19.467], [3.966, 6.216, 15.999], [7.755, 10.491, 17.602], [8.164, 5.116, 17.858], [1.622, 3.317, 18.049], [0.28, 1.554, 17.595], [9.45, 7.855, 12.463], [2.779, 1.221, 14.651], [3.364, 2.629, 13.824], [8.647, 9.267, 13.361], [8.321, 7.576, 14.407], [6.266, 7.832, 16.046], [4.714, 6.157, 10.085], [4.306, 4.328, 18.075], [1.533, 5.729, 15.382]]}, "structure_after_r2SCAN": {"cell_angstrom": [10.5, 10.5, 29.0], "elements": "O O Si O O O O Si O O O Si O O O Si O Si Si O O O O O O O Si O Si Si O O O Si O O Si O Si O Si O O O O Si O O Si O Si O O O O Si O O Si O O Si Si O O Si Si O Si Si O O O O Hf O O O O O O O O O Hf Hf O Hf Hf O O Hf O Hf O O O Hf O Hf Hf O O O O O O Hf Hf O O O Hf Hf O O Hf O Hf O O Hf O O O Hf O O O O Hf Hf O Hf O O O Hf O O O O Hf Hf O O O O Y O O Tc Tc O O O O Y", "tags": "10001001100001100100101100100110101011111001100111110011100001001111001122121112221222121112211211212121222122111212121122221221111222112111212111111111111111", "positions_angstrom": [[6.476, 9.261, 9.995], [10.329, 9.98, 5.613], [3.38, 1.358, 6.316], [6.757, 5.049, 8.51], [0.824, 9.501, 10.081], [6.169, 8.656, 5.813], [4.841, 9.188, 7.995], [0.75, 9.943, 11.625], [5.233, 2.644, 14.544], [3.032, 5.545, 5.388], [8.821, 7.913, 5.689], [7.364, 7.682, 6.356], [7.902, 3.769, 6.541], [7.794, 7.052, 10.455], [2.682, 2.456, 10.191], [0.332, 0.782, 6.432], [10.494, 8.426, 7.721], [4.013, 2.124, 9.344], [10.331, 9.633, 8.811], [9.469, 2.91, 8.537], [9.058, 4.786, 10.336], [4.723, 3.605, 9.137], [5.044, 7.275, 12.57], [4.795, 0.768, 9.865], [10.488, 4.592, 6.833], [1.016, 7.548, 5.422], [10.1, 3.745, 9.783], [3.54, 8.05, 6.05], [9.413, 3.357, 6.977], [4.222, 7.235, 11.159], [9.763, 5.513, 15.006], [0.295, 0.471, 8.035], [0.135, 2.727, 10.915], [10.304, 8.426, 6.091], [4.523, 9.471, 15.024], [1.853, 0.997, 5.996], [3.536, 3.137, 18.32], [2.729, 7.33, 14.165], [1.615, 2.297, 11.369], [8.432, 5.56, 12.698], [8.051, 1.19, 16.445], [9.912, 2.078, 6.109], [6.963, 6.157, 6.053], [6.554, 4.717, 11.028], [0.879, 4.625, 9.301], [3.625, 4.202, 6.154], [1.872, 6.428, 7.554], [1.402, 8.843, 12.578], [7.676, 8.338, 9.47], [4.044, 8.718, 10.48], [5.637, 4.858, 9.686], [9.727, 10.271, 12.159], [3.558, 1.579, 7.923], [3.666, 2.724, 5.465], [1.608, 0.773, 11.857], [4.987, 9.665, 9.553], [2.699, 6.764, 11.534], [4.324, 0.111, 5.849], [2.386, 6.914, 6.07], [5.187, 4.408, 6.522], [7.48, 7.823, 7.956], [1.878, 7.331, 12.792], [4.714, 9.126, 6.394], [2.556, 3.998, 7.378], [9.306, 9.914, 14.823], [7.941, 5.581, 11.158], [9.536, 6.419, 13.563], [7.309, 2.507, 17.118], [6.7, 4.818, 6.899], [1.29, 4.928, 7.789], [0.693, 6.267, 13.194], [8.871, 9.438, 9.443], [6.746, 5.67, 23.518], [1.496, 8.424, 21.757], [4.803, 7.606, 14.574], [1.488, 5.696, 21.566], [3.183, 4.386, 19.882], [3.246, 4.056, 14.634], [10.659, 7.04, 19.43], [5.0, 8.425, 21.746], [4.998, 0.45, 21.561], [6.746, 0.419, 23.513], [4.426, 2.235, 12.149], [3.243, 5.671, 23.512], [10.248, 9.543, 22.055], [8.494, 1.706, 23.15], [3.34, 9.646, 19.928], [8.495, 6.955, 23.148], [1.426, 5.345, 19.157], [1.433, 9.936, 17.818], [8.318, 7.484, 17.9], [4.996, 1.708, 23.144], [4.994, 3.174, 21.755], [4.64, 5.928, 19.486], [10.078, 4.537, 19.854], [10.246, 8.108, 23.582], [6.75, 4.978, 15.572], [7.92, 3.216, 18.857], [6.744, 8.111, 23.57], [4.984, 4.273, 15.944], [4.996, 6.96, 23.139], [6.876, 4.686, 19.884], [6.744, 2.86, 23.579], [5.676, 7.31, 18.642], [1.492, 3.171, 21.755], [10.243, 5.666, 23.518], [8.502, 8.42, 21.757], [8.507, 0.206, 19.52], [10.241, 4.29, 22.048], [10.242, 2.858, 23.575], [6.846, 1.636, 19.602], [7.169, 9.415, 13.147], [4.984, 0.721, 15.793], [3.242, 4.292, 22.048], [9.483, 1.888, 18.983], [3.249, 8.11, 23.569], [5.034, 0.412, 19.506], [10.249, 0.418, 23.527], [6.683, 8.652, 17.627], [4.11, 2.379, 16.855], [3.243, 2.86, 23.575], [3.249, 9.543, 22.044], [8.501, 0.444, 21.57], [4.997, 5.695, 21.562], [10.208, 9.65, 19.932], [1.494, 1.707, 23.147], [3.25, 0.419, 23.512], [6.91, 0.684, 15.396], [5.274, 10.275, 17.562], [6.777, 9.557, 19.824], [8.154, 6.172, 16.163], [6.746, 4.292, 22.049], [8.492, 3.167, 21.755], [1.493, 6.957, 23.146], [2.876, 6.93, 19.328], [1.342, 5.822, 17.288], [8.493, 5.695, 21.566], [1.562, 8.747, 19.311], [9.584, 1.573, 16.154], [3.921, 1.978, 19.355], [1.491, 0.448, 21.566], [2.077, 3.152, 12.696], [6.752, 9.543, 22.044], [8.852, 6.17, 19.446], [4.188, 6.086, 15.764], [8.089, 10.375, 17.528], [8.561, 4.976, 17.806], [1.916, 3.268, 18.025], [0.659, 1.432, 17.592], [9.474, 7.788, 12.417], [3.118, 1.106, 14.379], [3.639, 2.54, 13.599], [8.804, 9.202, 13.386], [8.77, 7.56, 14.558], [6.506, 7.686, 15.892], [4.739, 6.183, 10.007], [4.594, 4.452, 17.971], [1.725, 5.621, 15.291]]}, "run_times": ["melt and quench of 2 cells with the learned potential PET-MAD, 64 runs (158 atoms): 2,080 to 5,128 s each on 4 vCPUs (AMD EPYC, Intel Xeon).", "r²SCAN relaxation, 128 runs (158 atoms): 125 to 677 s each on 16 vCPUs (AMD EPYC, Intel Xeon).", "HSE06 single point, 3 runs (158 atoms): 720 to 1,061 s each on 16 vCPUs (AMD EPYC)."]}